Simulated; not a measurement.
{"formula": "Mo", "space_group": "Im-3m", "property": "dilute substitutional solute", "of": {"solute": "Zn"}, "method": {"name": "r²SCAN supercell, relaxed in a fixed cell and corrected for its strain", "program": "dft", "known_error": "In pure non-magnetic metals, plain r²SCAN missed 22 measured heats of solution by 0.13 eV on average and up to 0.5, 32 changes of volume by 0.6 Å³ and up to 3.8, with transition metals' the worst, and 18 bindings with a vacancy by 0.07 eV and up to 0.2, and all three heats at saturation were 0.3 to 0.7 eV too high."}, "notes": ["One atom of Zn took the place of one of Mo in a supercell of 54 atoms that repeats every 9.5 Å, and the atoms were relaxed in the fixed cell.", "No site between the atoms was calculated. Each relaxation kept its starting symmetry, so a lower form with less would have been missed. Zero-point motion and the entropy of vibrations are left out."], "values": {"replaces": "Mo", "heat_of_solution_from_its_element_eV": 0.48, "heat_of_solution_at_saturation_eV": 0.59, "change_of_volume_Å3_per_solute_atom": -1.8, "strongest_binding_with_a_neighbouring_vacancy_eV": 0.16}, "structure": {"cell": {"a": 3.151}, "sites": [["Mo", "2a", 0, 0, 0]], "relaxed_in": "r²SCAN", "starting_structure": "a measured one from the Crystallography Open Database"}, "ground_state": {"method": "r²SCAN", "program": "dft", "energy_above_hull_meV_per_atom": 0, "magnetic_order": "none"}, "notes_on_the_results": {"notes": ["Its heat of solution is 0.48 eV, counted from hcp Zn (space group P6_3/mmc). At saturation the heat is 0.59 eV, with a chemical potential, counted from the element at 0 K, of −0.10 eV for Zn, in equilibrium with solid MoZn₃ from OQMD. That heat depends on how stable solid MoZn₃ really is, for which only a predicted structure was used. The higher that is, the less dissolves.", "Relaxing moves the nearest atoms: 14 Mo by under 0.01 Å on average. By the cell's stress and the host's bulk modulus, each atom of Zn would shrink the crystal by 1.8 Å³, or 12% of a mean atom's volume. No moment was put on the solute.", "Its binding energy with a vacancy of Mo at 2.73 Å is 0.16 eV, so they attract. There the Zn moves 0.16 Å towards the empty site. With other neighbours it is −0.26 eV for Mo at 3.15 Å. Each is counted from the solute and the vacancy in cells of their own, with every cell corrected for its strain."]}, "run_times": {"this_property": ["Choice of a supercell: 3 s on 16 vCPUs (Intel Xeon).", "r²SCAN single point, 3 runs (1 atom, 24×24×24 k-mesh): 4 to 5 s each on 4 vCPUs (AMD EPYC), summing to 14 s.", "r²SCAN single point, 8 runs: from 22 s (53 atoms, 3×3×3 k-mesh, spin-polarised) to 2.8 min (53 atoms, 256 k-points) on 16 vCPUs (AMD EPYC), summing to 9.6 min.", "r²SCAN relaxation in a fixed cell, 8 runs (3×3×3 k-mesh): from 13 s to 40 s (both of those: 53 atoms, 5 steps) on 16 vCPUs (AMD EPYC), summing to 3.6 min.", "Together these used 3.5 vCPU-hours.", "Its runs, timed or not, include those on the perfect crystal, but not any shared ones behind its elements' energies and its competing phases."]}}